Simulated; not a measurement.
{"film": "amorphous Ga–Sn–Zn oxide (Ga:Sn:Zn = 1:2:4)", "defect": "an oxygen vacancy", "series": "Oxygen vacancies in amorphous Ga–Sn–Zn oxide (Ga:Sn:Zn = 1:2:4), from site to site", "method": "Plane-wave PAW DFT in our DFT code, at the one k-point (¼, ¼, ¼) and at the film's own fixed lattice. r²SCAN found the structures, with the middle of a smooth cutoff at 330 eV in the searches and then at 540 eV. HSE06, DD-PBE0 and HISS are single points at those structures, at 510 eV. DD-PBE0 has 1/ε∞ = 0.275 of exact exchange, by the film's calculated ε∞, and HISS is a double range-separated hybrid. An even number of electrons was relaxed without spin, and then tested for a lower magnetic state in r²SCAN, but in the hybrids only at saddles with a narrow gap. \"HSE06, relaxed\" is no single point, but has each structure converged again in HSE06. At each charge DFT relaxed starting structures about the site, and for a full shell that stayed there a learned potential proposed more. The lowest form at the site was taken, which needn't be the lowest in the cell. Where hops were searched, it then settled, step by step, into any lower minimum that it reaches with its electrons kept, either over less than 0.2 eV or, if that minimum is no hop away, by a way no higher than its lowest hop. Values are for the settled form unless they say otherwise. A vacancy lies at that O site of the perfect film which is left over when all O are matched to those by the least movement, so it can move while trapped electrons stay on some of the same metals. An ionised one often settles at another site, and its main level then includes that move. Annealing, which wasn't done, would let an ionised one find lower sites and the glass close up further about it, and so raise its levels. Where no other start held two electrons, some moved metals or an O by 1 to 3 Å to make room for them, and how fast such a form arises is unknown. A formation energy has the Fermi level at the conduction edge, counts O from ½O₂ and H from ½H₂ at rest, and has Kumagai and Oba's correction for a charge's images. A level (q/q′) is the Fermi level at which those charges tie. Levels are counted from the same method's conduction edge in the perfect cell, with its atoms at rest, so a negative one is in the gap and a positive one in the band. That edge is at Γ, from a 2×2×2 mesh. Electrons that spread over more than a quarter of the atoms are the band's, and give no value. Atoms' shares and charges, lengths and harmonic wavenumbers are r²SCAN's. A free energy adds the ideal gas and three modes for each atom that comes or goes, and no other change in the film's vibrations or edges. To see whether the glass itself had relaxed, each full shell's form was undone, with any missing O put back in the best of up to 25 holes. A form one hop away wasn't, and may include such a gain. It's the end of one of the lowest few hops, and others may end lower. A metal counts as bonded to O and to H within 2.35 and 2.2 Å for Ga, 2.6 and 2.35 Å for Sn and 2.5 and 2.25 Å for Zn. A bond to O is broken or made if it passes that by 0.15 Å on both sides. Coordinates are in Å from the O, the vacant site, the H or the middle of two H.", "film's_making": "The film is modelled by 6 cubic and periodic cells of 165 atoms, with no surface and no hydrogen of their own. They're fully oxidised (Ga at +3, Sn at +4, Zn at +2), so no cation dopes them, and they have no carriers. A learned potential cooled each from a melt, at 30 K/ps from 1,900 to 700 K, at no pressure. Its cations began mixed at random, and cells so small can't show whether they would separate. r²SCAN relaxed the cells to zero pressure, though a cube keeps a shear stress, mostly of 1 to 2 GPa, and aged them: it put a vacancy (neutral, and +2) or a proton at each O, or a hydride beside each metal atom, relaxed, undid that and relaxed again, and kept forms that were over 0.04 eV lower with no O–O or metal–metal bond. A wider search can still find lower ones. A sputtered or ALD film isn't made so, and its structure may differ.", "known_errors": "A random sample of defects was repeated, across some tens of amorphous oxides of In or Sn with various other cations. At the same structures, 34 r²SCAN levels differed in VASP by 0.03 eV, and 70 formation energies by 0.05 (root mean squares; 2 and 4% of the gap). From each method's conduction edge, 136 levels lay on average 0.53 eV higher in r²SCAN than in the RPA with G₀W₀'s edge, and 0.38 higher in HSE06 (20 and 14% of G₀W₀'s gap). DD-PBE0's and HISS's differed from the RPA's by 2 and 4% of it (root mean squares), though their gaps are 19 and 23% wider. None of those was a one-electron level, or that of a hydroxyl's own search. The following tests are of the same methods in amorphous In–Ga–Zn oxides, and not in this film. At 34 sites r²SCAN's search was repeated with twice the effort and another seed. Of their 60 forms, 49 kept their energy within 0.05 eV. Seven came out lower, by up to 0.4 eV (about 30% of r²SCAN's gap), and four higher, by up to 0.75. Forms in five compositions were relaxed again in cells eight times as large, in r²SCAN at the lower cutoff and with no new search. Some bare vacancies then gave their electrons to the band, and fell by 0.4 to 1.5 eV (30% of r²SCAN's gap or more), so the small cell can hold forms that a film wouldn't. They were all three neutral ones whose filled level lay within 0.3 eV of the conduction edge, three of 13 from there to 0.7, and seven of nine at +1 within 0.6, but none of 13 deeper forms. With electrons kept at the defect, 39 levels moved by 0.05 eV (root mean square; 4% of that gap), and 81 formation energies by 0.06, but 20 others, in which more than five atoms move over 0.5 Å, by 0.18 (15%). Where the ionised vacancy barely stays at its site, how far it settles depends on the search. ", "lab_check": "Nothing that this method gives for defects in this film has been checked against measurements. Against six measured amorphous oxides with Sn or Mg, HSE06's gaps were on average 31% too narrow, and HISS's and DD-PBE0's 12 and 15% off (root mean squares). What follows is of the same method in oxides of In, Ga and Zn alone. We found no measured thermodynamic level or formation energy of this defect in an amorphous film, so those and their trends with composition are unchecked. In crystalline ZnO, each method makes the vacancy deep, with no stable +1 charge, as is observed. Its filled level's depth there was 32% (1.0 eV) less than its absorption peak's energy in HSE06, which misses our bar of 0.8 eV, and 9 to 11% less in DD-PBE0 and HISS. With no bar set, 53 neutral vacancies' filled levels in amorphous InGaZnO₄ were compared with the mean optical depths of states in two sorts of transistor, which were put down to vacancies only by comparison with DFT. On average HSE06's were 17 and 31% too shallow, DD-PBE0's 36 and 13% too deep, and HISS's within 15%. HSE06's gap of amorphous InGaZnO₄ is 21% under measured ones, and DD-PBE0's and HISS's are 8 to 9% over.", "cell": {"atoms": "Ga10 Sn20 Zn40 O95", "side_Å": 12.75, "film's_density_g/cm³": 5.86}, "site": "cell 5, site 131 (GaSnZn2), an O that was chosen at random, apart from its cell's others", "that_O_in_the_perfect_film": {"its_metals_(and_how_many_O_each_has)": "Zn at 2.00 Å (4 O), Sn at 2.07 Å (5 O), Zn at 2.07 Å (4 O), Ga at 2.21 Å (5 O)", "Bader_charge_e": -1.31, "electron's_potential_energy_over_the_mean_at_O_eV": 0.15, "atoms_within_3.5_Å_xyz": "O 0.00 0.00 0.00; Zn 0.62 0.19 -1.89; Sn 0.99 1.38 1.17; Zn -0.36 -1.92 0.68; Ga -1.60 1.44 -0.51; O -0.48 2.63 0.39; O -2.56 0.57 0.80; O -1.05 1.09 -2.28; O 2.75 0.45 0.97; Zn -1.64 0.14 2.46; O 0.09 0.94 2.84; O 2.09 1.47 -1.60; O 0.03 -2.83 -1.06; O 1.55 -2.41 1.08; O -1.25 -1.84 2.40; O 1.79 -1.20 -2.58"}, "cell's_gap_eV": {"r²SCAN": 1.18, "HSE06": 2.33, "DD-PBE0": 3.27, "HISS": 3.22, "HSE06, relaxed": 2.39}, "calculated_static_permittivity_in_the_correction": 13.1, "charges": [{"charge": "+2", "starting_structures": "28", "film's_change": {"furthest_move": "O by 0.91 Å", "move_over_0.5_Å": "2 O, 2 Zn, 1 Sn and 1 Ga", "bonds_broken": "1 Ga–O and 1 Zn–O", "bonds_made": "1 Ga–O, 1 Sn–O and 4 Zn–O"}, "atoms_within_3.5_Å_xyz": "O -1.93 0.02 0.50; Ga -1.60 1.48 -0.49; O -0.38 2.48 0.45; O 2.43 0.47 0.94; Sn 1.07 1.75 1.68; Zn 0.57 0.29 -2.68; O -1.08 1.22 -2.25; Zn -1.56 -0.11 2.40; Zn -0.53 -2.79 0.86; O 1.46 -2.43 1.08; O -0.03 -2.87 -1.07; O 2.12 1.31 -1.80; O 0.11 0.70 3.00; O 1.74 -1.25 -2.64; Sn 1.93 -2.69 -1.07; O -1.28 -2.07 2.48", "formation_energy_eV": {"r²SCAN": 2.56, "HSE06": 2.8, "DD-PBE0": 3.64, "HISS": 3.85, "HSE06, relaxed": 2.9}, "of_which_the_images'_correction_in_r²SCAN_eV": 0.38}, {"charge": "+1", "starting_structures": "5, of which 5 gave electrons to the conduction band", "no_form": "r²SCAN found none here, and the hybrids weren't tried."}, {"charge": "0", "starting_structures": "40, of which 9 gave electrons to the conduction band", "trapped_electrons": {"of_the_highest_filled_level": "Sn with 4 O has 21% (and gains 0.78 e), Zn with 3 O has 16% (and gains 0.31 e)", "closest_of_those_metals": "Sn–Zn at 2.73 Å, against 3.30 in the perfect film"}, "film's_change": {"furthest_move": "Zn by 0.88 Å", "move_over_0.5_Å": "1 Zn", "bonds_made": "2 Zn–O"}, "atoms_within_3.5_Å_xyz": "Zn 0.66 0.27 -1.57; Sn 0.93 1.27 0.96; Ga -1.74 1.66 -0.57; O -2.43 0.52 0.68; O -1.02 1.11 -2.21; O -0.59 2.75 0.34; O 0.09 0.92 2.72; Zn -1.59 0.02 2.40; Zn -0.46 -2.79 0.87; O 0.02 -2.85 -1.06; O 2.85 0.49 1.06; O 1.53 -2.46 1.10; O 2.24 1.42 -1.73; O 1.73 -1.16 -2.52; O -1.24 -1.97 2.43", "trapped_electrons'_Kohn–Sham_level_eV": {"r²SCAN": -0.6, "HSE06": -1.22, "DD-PBE0": -2.06, "HISS": -1.74, "HSE06, relaxed": -1.31}, "formation_energy_eV": {"r²SCAN": 3.38, "HSE06": 3.17, "DD-PBE0": 3.22, "HISS": 3.54, "HSE06, relaxed": 3.17}}], "level_(+2/0)_from_the_conduction_edge_eV": {"r²SCAN": 0.41, "HSE06": 0.18, "DD-PBE0": -0.21, "HISS": -0.15, "HSE06, relaxed": 0.14}, "stable_charge_at_the_conduction_edge,_before_any_hop": {"r²SCAN": "+2", "HSE06": "+2", "DD-PBE0": "0", "HISS": "0", "HSE06, relaxed": "+2"}, "those_methods_agree_on_it": false, "notes": ["At charge 0, r²SCAN's search found a way under 0.2 eV high on which it gives electrons to the conduction band."], "note_on_the_runs": "A run of rough relaxations has up to four, with the time of all and the steps of the longest.", "run_times": ["rough r²SCAN relaxations of a search, in our DFT code, 32 runs (164 to 165 atoms): 86 to 2,183 s each on 4 vCPUs (AMD EPYC, Intel Xeon).", "relaxations with a learned potential, and not DFT, 2 runs (164 atoms): 6 s each on one shared H100.", "r²SCAN relaxation and single point, in our DFT code, 5 runs (164 to 165 atoms): 181 to 365 s each on 8 vCPUs (AMD EPYC, Intel Xeon).", "single points in HSE06, DD-PBE0, HISS, with the search for lower states, in our DFT code, 3 runs (164 to 165 atoms): 791 to 1,052 s each on 16 vCPUs (AMD EPYC, Intel Xeon).", "HSE06 relaxation and single point, in our DFT code, 3 runs (164 to 165 atoms): 456 to 638 s each on 16 vCPUs (AMD EPYC, Intel Xeon).", "the molecule O₂ in each method, in our DFT code (2 atoms): 256 s on 8 vCPUs (AMD EPYC).", "r²SCAN force constants by finite differences, in our DFT code (165 atoms): 401 s on 8 vCPUs (Intel Xeon).", "single points in r²SCAN, HSE06, DD-PBE0, HISS, with the search for lower states, in our DFT code (165 atoms): 2,786 s on 32 vCPUs (AMD EPYC).", "single points in HSE06, with the search for lower states, in our DFT code (165 atoms): 45 s on one H100."]}